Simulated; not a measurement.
{"formula": "Al2Si4O11", "space_group": "P-1", "property": "large polarons", "method": {"name": "r²SCAN+rVV10, by Fröhlich's model and Feynman's solution of it, from the band masses, the Born charges and the vibrations at Γ, with the response to a field in r²SCAN", "program": "dft", "known_error": "In our tests on six simple semiconductors and halides, the electrons' coupling lay within 20% of the value that follows from measurements in five (listed by Devreese, arXiv:cond-mat/0004497) and was half of it in CuCl (whose measured phonon we took from memory), and holes, edges of d or f bands and compounds of Pb, Bi or Po weren't tested."}, "notes": ["Masses are in electron masses, at the polar phonons' energy from each band edge, and α is the Fröhlich coupling. The model leaves out short-range forces, which can trap a carrier whatever its α.", "The remaining notes are on the crystal's structure and ground state.", "The gap in r²SCAN+rVV10 is typically 20 to 30% too narrow, by our tests."], "values": {"electron_frohlich_coupling": 1.99, "electron_polaron_binding_meV": 181, "electron_polaron_mass_m_e": 0.75, "hole_frohlich_coupling": 7.5, "hole_polaron_binding_meV": null, "hole_polaron_mass_m_e": null, "mean_longitudinal_polar_phonon_meV": 88}, "structure": {"cell": {"a": 5.181, "b": 5.188, "c": 9.363, "alpha": 85.86, "beta": 79.26, "gamma": 61.36}, "sites": [["Al", "2i", 0.1879, 0.1873, -0.0002], ["Si", "2i", 0.2325, 0.5103, 0.7021], ["Si", "2i", 0.4128, 0.137, 0.2993], ["O", "1a", 0, 0, 0], ["O", "2i", 0.0612, 0.2811, 0.3687], ["O", "2i", 0.1163, 0.4895, 0.8749], ["O", "2i", 0.3998, 0.1813, 0.6319], ["O", "2i", 0.4612, 0.6431, 0.6755], ["O", "2i", 0.449, 0.0757, 0.1259]], "relaxed_in": "r²SCAN+rVV10", "starting_structure": "a measured one from the Crystallography Open Database"}, "ground_state": {"method": "r²SCAN+rVV10", "program": "dft", "energy_above_hull_meV_per_atom": 55, "magnetic_order": "none"}, "notes_on_the_results": {"notes": ["ε∞ is 2.37 and ε₀ is 4.84, and 1/ε∞ − 1/ε₀, as a mean over directions, is 0.214. The longitudinal polar modes that screen most lie between 52 and 152 meV.", "Electrons, at Γ: the conductivity mass is 0.51, and α uses ⟨√m⟩² = 0.51. Summed over the polar modes, α is 1.99, and with a mean phonon of 88 meV the length √(ħ/2mω) is 9.2 Å. The polaron is bound by 181 meV, and its mass is 0.75.", "Holes, at Γ: the conductivity mass is 5.2, and α uses ⟨√m⟩² = 7.0. Summed over the polar modes, α is 7.50, and with a mean phonon of 87 meV the length √(ħ/2mω) is 2.5 Å. The polaron is bound by 772 meV, and its mass is 410. With the band's anisotropy, the coupling is taken to add to the polaron's mass as α = 9.35 would in a round band. By direction and band, the masses run from about 2.4 to 38 or more, so one mass stands for them only roughly. The polaron's binding and mass count as no value, since so strongly coupled a carrier may well trap itself and hop, which a large polaron's model doesn't describe. Another valley, 0.08 eV further from the gap, is left out."]}, "run_times": {"this_property": ["r²SCAN+rVV10 finite-difference Γ-point phonons with their ground state (17 atoms, 60 k-points): 28 min on 16 vCPUs (AMD EPYC).", "r²SCAN DFPT permittivity and Born charges with their ground state (17 atoms, 60 k-points): 35 s on 16 vCPUs (AMD EPYC).", "r²SCAN+rVV10 single point with band energies, 4 runs (17 atoms, 60 k-points): from 4 s (bands at 7 k-points) to 17 s (bands at 189 k-points) on 16 vCPUs (AMD EPYC), summing to 33 s.", "Together these used 7.6 vCPU-hours."]}}